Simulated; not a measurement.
{"formula": "La2O3", "space_group": "Ia-3", "property": "infrared spectrum", "method": {"name": "r²SCAN, from the harmonic vibrations at Γ and the Born charges", "program": "dft", "known_error": "In our tests of r²SCAN on 200 measured infrared and Raman lines of 41 crystals, half of the frequencies were within 1.6% and nine in ten within 7%, soft ones worst, but no intensity was compared with a measurement."}, "notes": ["By symmetry, the optical modes are 4Ag + 4Eg + 14Tg, seen in Raman spectra alone; 16Tu, seen in infrared spectra alone; and 5Au + 5Eu, seen in neither.", "The lines are at their harmonic, transverse frequencies. Stability away from Γ wasn't calculated. Only some are described one by one, mostly the strongest. Intensities are areas, averaged over directions and for a mole of the formula as it's written. A relative one has the largest as 100, and is null where symmetry forbids the line. Only the main shares of the kinetic energy are given. A line with no motion named may still stretch bonds.", "The remaining notes are on the crystal's structure and ground state.", "The gap in r²SCAN is typically 20 to 30% too narrow, by our tests."], "values": {"infrared_active_lines": 16, "strongest_line_cm-1": 279, "its_intensity_km_per_mol": 1880, "total_intensity_km_per_mol": 4591, "highest_polar_longitudinal_frequency_cm-1": 538, "lines": [{"frequency_cm-1": 76, "symmetry": "Au", "relative_intensity": null, "raman_active": false, "kinetic_energy": "La 95%"}, {"frequency_cm-1": 225, "symmetry": "Tu", "relative_intensity": 78, "raman_active": false, "kinetic_energy": "O 86%", "motion": "stretches La–O"}, {"frequency_cm-1": 243, "symmetry": "Tu", "relative_intensity": 31, "raman_active": false, "kinetic_energy": "O 89%", "motion": "stretches La–O"}, {"frequency_cm-1": 255, "symmetry": "Tu", "relative_intensity": 13, "raman_active": false, "kinetic_energy": "O 94%", "motion": "stretches La–O"}, {"frequency_cm-1": 273, "symmetry": "Tu", "relative_intensity": 8, "raman_active": false, "kinetic_energy": "O 96%"}, {"frequency_cm-1": 279, "symmetry": "Tu", "relative_intensity": 100, "raman_active": false, "kinetic_energy": "O 91%", "motion": "stretches La–O"}, {"frequency_cm-1": 320, "symmetry": "Tu", "relative_intensity": 5, "raman_active": false, "kinetic_energy": "O 98%", "motion": "stretches La–O"}, {"frequency_cm-1": 491, "symmetry": "Tu", "relative_intensity": 4, "raman_active": false, "kinetic_energy": "O 96%", "motion": "stretches La–O"}, {"frequency_cm-1": 512, "symmetry": "Eu", "relative_intensity": null, "raman_active": false, "kinetic_energy": "O 96%", "motion": "stretches La–O"}], "all_absorbing_lines_cm-1": [81, 110, 121, 126, 141, 175, 219, 225, 243, 255, 273, 279, 320, 345, 362, 491], "their_relative_intensities": [0, 0, 0, 1, 0, 1, 2, 78, 31, 13, 8, 100, 5, 2, 1, 4]}, "structure": {"cell": {"a": 11.38}, "sites": [["La", "8a", 0, 0, 0], ["La", "24d", 0.2789, 0, 0.25], ["O", "48e", 0.102, 0.1392, 0.6285]], "relaxed_in": "r²SCAN", "starting_structure": "a calculated one from the Materials Project"}, "ground_state": {"method": "r²SCAN", "program": "dft", "energy_above_hull_meV_per_atom": 0, "magnetic_order": "none"}, "notes_on_the_results": {"notes": ["The Born charges, as means over directions and each element's atoms, are 3.97 for La and −2.65 for O. A flat surface's strongest phonon polariton, at which the permittivity is −1, lies at 466 cm⁻¹."]}, "run_times": {"this_property": ["r²SCAN DFPT Γ-point phonons, permittivity and Born charges with their ground state (40 atoms, 3×3×3 k-mesh): 8.0 min on 16 vCPUs (AMD EPYC)."]}}